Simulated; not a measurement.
{"material": "amorphous Hf₄₆Al₃₈Si₁₆ oxide", "nominal_atomic_percent": {"Al": 13.52, "Hf": 16.37, "O": 64.41, "Si": 5.69}, "how_its_cells_were_made": "The learned potential PET-MAD-S 1.6 cooled 6 melts of about 103 atoms (starting temperature 3700 to 4300 K) at 81 to 95 K/ps, with its pressure corrected to DFT's, to 45% of their starting temperature, and then to 300 K in a few ps. VASP, in r²SCAN+rVV10 without spin, then relaxed each glass's atoms and volume at 0 K. Springs kept the hot anions from pairing. So fast a quench leaves more disorder than a real glass has, and the composition may really crystallise or unmix.", "cell": "Number 3 of 6. One cell's values scatter about the glass's.", "atoms_in_the_cell": {"Al": 14, "Hf": 17, "O": 67, "Si": 6}, "structure": {"method": "A learned potential's quench, last relaxed in r²SCAN+rVV10 by our DFT code.", "cubic_cell_side_angstrom": 10.817, "positions_angstrom": {"Al": [[4.04, 0.03, 0.27], [2.87, 2.35, 3.28], [5.22, 4.22, 10.74], [10.42, 4.25, 9.21], [6.08, 1.85, 9.79], [9.49, 9.97, 7.48], [4.82, 5.96, 4.18], [9.94, 0.81, 1.57], [4.23, 0.55, 5.99], [1.63, 2.41, 0.22], [9.2, 2.7, 6.85], [1.38, 0.17, 5.16], [7.34, 4.37, 7.26], [0.15, 10.57, 9.8]], "Hf": [[6.93, 0.62, 7.17], [3.69, 2.69, 8.56], [2.33, 5.32, 0.36], [2.78, 8.4, 6.17], [7.47, 9.11, 9.63], [2.52, 7.65, 3.2], [0.08, 3.48, 3.73], [10.64, 7.53, 9.63], [10.08, 8.82, 4.61], [2.39, 4.9, 5.79], [5.65, 3.04, 4.49], [6.09, 8.92, 4.59], [8.6, 1.05, 4.3], [7.72, 5.56, 4.11], [9.87, 6.68, 2.27], [10.32, 6.22, 6.47], [5.93, 6.88, 1.31]], "O": [[10.67, 1.19, 10.79], [4.34, 5.63, 0.51], [10.16, 8.51, 6.69], [1.49, 6.78, 6.59], [6.99, 0.44, 9.32], [9.88, 2.04, 2.78], [2.75, 10.51, 6.29], [8.83, 4.48, 9.81], [5.25, 0.42, 1.49], [6.11, 8.07, 10.59], [6.83, 2.12, 3.0], [6.15, 2.72, 0.54], [4.11, 1.69, 4.67], [8.52, 7.16, 9.67], [0.41, 7.38, 3.53], [2.04, 3.47, 4.35], [4.87, 1.63, 7.26], [2.18, 6.95, 9.98], [6.24, 6.95, 4.85], [6.54, 8.92, 2.56], [4.09, 8.87, 4.61], [9.65, 9.42, 9.29], [3.27, 8.44, 8.09], [1.24, 9.18, 9.8], [4.33, 4.5, 5.13], [6.92, 1.61, 5.36], [5.48, 3.47, 9.13], [8.96, 0.78, 6.75], [2.45, 0.72, 0.84], [1.39, 9.11, 4.83], [2.71, 4.05, 7.52], [2.02, 0.71, 3.49], [9.1, 4.61, 6.94], [10.75, 5.9, 8.53], [8.02, 9.81, 4.7], [6.7, 5.38, 0.05], [9.04, 6.89, 4.97], [8.31, 9.48, 0.53], [7.72, 9.52, 7.62], [7.59, 2.67, 7.7], [1.89, 1.74, 9.03], [10.68, 6.68, 0.51], [4.46, 1.12, 9.82], [10.54, 2.81, 8.07], [6.0, 4.88, 3.24], [7.78, 6.55, 2.25], [9.56, 2.71, 5.11], [9.56, 4.88, 3.13], [0.26, 10.34, 1.87], [1.58, 2.92, 1.98], [6.92, 5.68, 8.28], [6.94, 4.31, 5.54], [10.43, 0.01, 4.71], [9.22, 8.58, 2.72], [2.02, 6.0, 2.13], [3.76, 9.23, 10.55], [3.22, 6.64, 4.91], [4.47, 7.02, 2.72], [3.3, 3.46, 10.58], [0.18, 0.17, 8.07], [4.42, 2.78, 2.49], [2.64, 9.29, 2.14], [5.61, 10.25, 6.1], [0.83, 3.98, 10.43], [0.37, 4.88, 5.33], [1.21, 1.66, 6.23], [8.42, 0.2, 2.35]], "Si": [[2.76, 8.46, 9.6], [0.84, 1.63, 7.77], [1.8, 10.65, 2.11], [8.0, 9.46, 2.1], [7.76, 5.67, 9.66], [5.68, 1.91, 1.89]]}}, "density": {"method": "The volume that VASP's r²SCAN+rVV10 gave after the learned potential's quench.", "known_error": "It was 4% from the measured density (root mean square) in 45 oxide glasses and dense films.", "g_per_cm3": 6.1}, "thermal_conductivity": {"method": "Calculated by the harmonic theory of Allen and Feldman, in r²SCAN+rVV10 without spin, by our plane-wave PAW DFT code. That relaxed the cell's atoms again at its volume, to 0.003 eV/Å, and found its force constants by perturbation theory, at 500 eV and Γ. They were interpolated to 4×4×4 wavevectors, with the long-ranged forces of the Born charges. A mode's diffusivity sums its couplings to the others by the heat flux, and we gave that sum's delta function a Gaussian's standard deviation of 1.3 meV, which is four spacings of the lower half of the modes. The modes have Bose–Einstein statistics, and the structure is frozen at every temperature. Anharmonicity, the long free paths of sound waves, any electrons' heat and a film's interfaces are left out.", "known_error": "It usually reads low, and it failed its check on films. For about 55 bulk oxide glasses at room temperature, it gave a median 0.8 of the measured value, and 0.65 to 1.1 for eight in ten. About a quarter of those were measured as diffusivities, which we multiplied by our own heat capacities. For 19 oxide and nitride films the median was 0.8 too, but that range was 0.5 to 1.6, and it predicted the changes between one laboratory's films no better than assuming none. In–Zn and In–Ga–Zn oxides read 0.45 to 0.75, and no oxide of Hf or Zr could be checked. Other temperatures are nearly unchecked, and the cold values can be much lower still, as Si₃N₄'s was at 100 K.", "at_300_k_w_per_m_k": 0.791, "along_x_y_and_z_at_300_k_w_per_m_k": [0.828, 0.743, 0.802], "by_temperature_w_per_m_k": {"100 K": 0.359, "150 K": 0.515, "200 K": 0.635, "250 K": 0.725, "300 K": 0.791, "400 K": 0.877, "500 K": 0.927, "600 K": 0.958}}, "dielectric_response": {"method": "Perturbation theory in r²SCAN+rVV10 by our DFT code, on a shifted 2×2×2 mesh, with the ions' part from the harmonic modes at Γ. One soft mode can dominate that part in a cell.", "known_error": "These weren't themselves checked against measurements. In 356 oxide cells both constants were a median 2% above those of a method in VASP, whose static constant erred by about 25% against measured oxides. That one was 1.6 to 1.8 times too high for five of nine films with much La or Zr, and only 0.4 to 0.6 of the four highest measured constants, those of Nb₂O₅, SrTa₂O₆, LaLuO₃ and a bismuth borate.", "electronic_dielectric_constant": 3.43, "static_dielectric_constant": 11.7, "mean_born_charges_e": {"Al": 2.91, "Hf": 4.7, "O": -2.1, "Si": 3.33}}, "run_times": ["r²SCAN+rVV10 relaxation, perturbation theory with a field and Allen–Feldman sums in our DFT code (104 atoms): 723 s on 16 vCPUs (AMD EPYC)."]}